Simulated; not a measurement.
{"formula": "W7MoSe16", "space_group": "P-6m2", "property": "Seebeck coefficient against doping and temperature", "of": {"carriers": "electrons"}, "method": {"name": "Boltzmann equation at a constant relaxation time, on HSE06's bands with spin–orbit coupling, as our own script fitted them to its levels and r²SCAN's", "program": "The DFT code and BoltzTraP2 26.3.1", "known_error": "In our only tests with gaps over 1 eV in r²SCAN, on three oxides and TiCoSb, whose gaps reach 2.2 eV, it fell short of all 14 measured coefficients, typically by a third. Our checks add no k-points between the lines that a note describes, so a value can occasionally be off by several times what they show, above all where many bands cross near an edge, as in a supercell."}, "notes": ["Each mass is that of one parabolic band with as many electrons and the same conductivity or Seebeck coefficient.", "The values without an axis are for grains of all orientations side by side.", "While one sign of carrier conducts, the coefficient depends on how the relaxation time changes with energy, and not on its length. The second set of values has scattering in proportion to the density of states, which in doped crystals missed measurements by more, nearly always falling short, and sometimes had the wrong sign.", "Doping only moves the Fermi level in the static crystal's bands, which is crude at 10²¹ per cm³. Phonon drag and polarons are left out, and whether the crystal can be so doped or so heated isn't calculated."], "caution": "Some of these results are doubtful; see the notes after them.", "values": {"net_doping_per_cm3": [1e+18, 1e+19, 1e+20, 1e+21], "seebeck_coefficient_microvolt_per_K": {"300 K": [-565, -368, -183, -58], "600 K": [-663, -465, -271, -111], "900 K": [-719, -522, -327, -149]}, "seebeck_coefficient_with_scattering_by_density_of_states_microvolt_per_K": {"300 K": [-511, -314, -134, -17], "600 K": [-597, -399, -207, -51], "900 K": [-646, -451, -256, -84]}, "seebeck_coefficient_by_axis_microvolt_per_K": {"a": {"300 K": [-578, -381, -194, -66], "600 K": [-679, -480, -286, -122], "900 K": [-734, -538, -341, -160]}, "c": {"300 K": [-548, -351, -166, -39], "600 K": [-636, -438, -244, -81], "900 K": [-687, -489, -294, -118]}}, "conductivity_over_relaxation_time_1e18_per_ohm_m_s": {"300 K": [0.04, 0.4, 4.1, 41], "600 K": [0.041, 0.41, 4.1, 38], "900 K": [0.039, 0.39, 3.8, 35]}, "conductivity_over_relaxation_time_by_axis_1e18_per_ohm_m_s": {"a": {"300 K": [0.034, 0.34, 3.7, 43], "600 K": [0.039, 0.39, 4.0, 42], "900 K": [0.04, 0.4, 4.0, 39]}, "c": {"300 K": [0.052, 0.52, 5.0, 36], "600 K": [0.045, 0.45, 4.3, 32], "900 K": [0.037, 0.36, 3.5, 27]}}, "undoped_seebeck_coefficient_microvolt_per_K": {"600 K": -41, "900 K": -46}, "undoped_seebeck_coefficient_with_scattering_by_density_of_states_microvolt_per_K": {"600 K": 372, "900 K": 265}, "undoped_seebeck_coefficient_by_axis_microvolt_per_K": {"a": {"600 K": 148, "900 K": 63}, "c": {"600 K": -567, "900 K": -407}}, "undoped_conductivity_over_relaxation_time_1e18_per_ohm_m_s": {"600 K": 1.2e-05, "900 K": 0.0021}, "undoped_conductivity_over_relaxation_time_by_axis_1e18_per_ohm_m_s": {"a": {"600 K": 1.3e-05, "900 K": 0.0024}, "c": {"600 K": 9.4e-06, "900 K": 0.0014}}, "undoped_carriers_of_each_sign_per_cm3": {"600 K": 150000000000000.0, "900 K": 2.7e+16}, "fermi_level_above_the_conduction_band_bottom_eV": {"300 K": [-0.1, -0.04, 0.03, 0.2], "600 K": [-0.26, -0.14, -0.01, 0.18], "900 K": [-0.45, -0.27, -0.08, 0.15]}, "conductivity_mass_in_electron_masses": {"300 K": [0.71, 0.71, 0.68, 0.7], "600 K": [0.69, 0.69, 0.69, 0.74], "900 K": [0.73, 0.73, 0.74, 0.8]}, "seebeck_mass_in_electron_masses": {"300 K": [1.7, 1.7, 1.8, 2.0], "600 K": [1.9, 1.9, 1.9, 2.0], "900 K": [1.9, 1.9, 1.9, 2.0]}, "highest_power_factor_over_relaxation_time_1e10_W_per_m_K2_s": {"300 K": 16, "600 K": 47, "900 K": 79}, "doping_at_that_power_factor_per_cm3": {"300 K": 3e+20, "600 K": 8e+20, "900 K": 1e+21}, "seebeck_coefficient_at_that_power_factor_microvolt_per_K": {"300 K": -115, "600 K": -123, "900 K": -149}, "gap_of_these_bands_eV": 1.4}, "structure": {"cell": {"a": 6.602, "c": 13.143}, "sites": [["W", "1a", 0, 0, 0], ["W", "3j", 0.5, 0.5, 0], ["W", "3k", 0.8327, 0.1673, 0.5], ["Mo", "1d", "1/3", "2/3", 0.5], ["Se", "2g", 0, 0, 0.3737], ["Se", "2h", "1/3", "2/3", 0.1267], ["Se", "6n", 0.5001, 0.4999, 0.3734], ["Se", "6n", 0.8333, 0.1667, 0.1267]], "relaxed_in": "r²SCAN+rVV10", "starting_structure": "an ordered model of a disordered alloy, made by putting other elements into a structure from the Materials Project or the Crystallography Open Database and relaxing it with the learned potential PET-OMat"}, "ground_state": {"method": "r²SCAN+rVV10", "program": "dft", "energy_above_hull_meV_per_atom": 0, "magnetic_order": "none"}, "notes_on_the_results": {"notes": ["The bands are r²SCAN's, corrected by a fit to HSE06's own levels at 36 k-points. Near the edges the fit misses a point that is left out of it by about 6 meV, on average.", "The bands have a gap of 1.40 eV, against a gap of 1.05 eV in r²SCAN with spin–orbit coupling.", "The sums count the calculated bands' states within 1.2 eV of the band edges, with BoltzTraP2's limit on the Fermi function's argument (fd._FD_XMAX) set to 60. For the second set, our script finds the mean squared velocity at each energy in bins of 0.005 meV, on up to eight randomly shifted k-meshes.", "BoltzTraP2 interpolated the bands from 161 k-points that symmetry leaves distinct, and misses further points near the edges by about 2 meV. The crystal's lattice planes lie up to 13.1 Å apart, so each k-point near a band edge was put on a line of 12 across the zone, at right angles to those planes. As a check, the sums were repeated with lines of half as many, and with a Fourier series that is smoother from one line to the next, each time with other random shifts. That changes the given tables of Seebeck coefficients and conductivities by 2% or less, with a coefficient's size taken as at least 86 μV/K and at most 500.", "The undoped values hang on the gap, and the coefficient above all on the assumption that electrons and holes have the same relaxation time. At 600 and 900 K the two sets disagree even in its sign, so the bands alone don't settle it. At 600 and 900 K they hold only for a perfect crystal, since a real one's defects can outnumber so few carriers. At 300 K so few carriers cross the gap that they aren't given.", "The highest power factor is sought among the dopings of 10¹⁷ to 10²¹ per cm³ that give the coefficient the carriers' own sign, and leave the Fermi level within 0.5 eV of the gap. At 900 K it is still rising at one of those limits.", "The remaining notes are on the crystal's structure and ground state.", "At its size, the gap in r²SCAN+rVV10 is typically 20 to 40% too narrow, by our tests, and can be under half the real one."]}, "run_times": {"this_property": ["r²SCAN single point, 2 runs (24 atoms): 18 s (32 k-points) and 41 s (108 k-points) on 4 vCPUs (AMD EPYC 9R45).", "r²SCAN single point with band energies (24 atoms, 32 k-points, bands at 40 k-points): 27 s on 16 vCPUs (AMD EPYC).", "r²SCAN single point with band energies, 2 runs (24 atoms, 32 k-points): 33 s (bands at 8 k-points) and 34 s (bands at 13 k-points) on 4 vCPUs (AMD EPYC).", "r²SCAN+SOC single point with band energies, 9 runs (24 atoms, 32 k-points): from 45 s (bands at 6 k-points) to 2.6 min (bands at 33 k-points) on 16 vCPUs, summing to 14 min.", "Gaussian-process model of a hybrid's correction to the bands, 3 runs: 2 s each on 4 vCPUs (AMD EPYC), summing to 6 s.", "HSE06+SOC single point with band energies, 5 runs (24 atoms, 18 k-points, bands at 6 k-points, light settings): 10 to 19 min each on 16 vCPUs (AMD EPYC), summing to 79 min.", "BoltzTraP2, band interpolation and Boltzmann transport, 3 runs (24 atoms, 36 bands): from 36 s (116 irreducible k-points) to 40 s (161 irreducible k-points) on 4 vCPUs (AMD EPYC), summing to 1.9 min.", "Together these used 25 vCPU-hours."]}}